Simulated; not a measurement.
{"formula": "ScRu2Al2", "space_group": "P4/mbm", "property": "orbital make-up of the electronic states", "method": {"name": "r²SCAN, with Löwdin's projections of the states", "program": "our DFT code", "known_error": "In our tests on 61 crystals, our DFT code and VASP agreed within 0.05 eV on a centre and 1 point on a share nine times in ten, but another choice of orbitals often changes a share by 10 to 60% of itself, and typically moves a centre by 0.1 eV, or by 0.3 for an early metal's d and 0.7 for a metal's p."}, "notes": ["Our DFT code projects the states on free atoms' orbitals, made orthogonal by Löwdin's method, and our own script averages over energy, so counts and shares are approximate.", "A shell's centre is the mean energy of the middle 80% of its filled states, over all its element's atoms, and its marks are the means around their 10% and 90% points. Its count includes its share of the bonds, so a formally empty shell has one too.", "Energies are from the Fermi level, and states are counted down to −12 eV, or −17 for Sc 3d and Al 3p. A shell may have gaps between its marks, so its centre is a mean and needn't be a level. Weight in a distant band can pull a mark far out, and the centre too.", "Densities of states are of both spins, and are converged to about 5%, except beside narrow peaks and in dips. Those at the Fermi level are averaged over about 0.1 eV, so beside a steep edge they take in its tail.", "The rest of the states lies in shells that aren't named, such as most elements' outer s, or in no orbital, as between the atoms. Most metals' empty p shells aren't projected on, so their neighbours' counts and shares take in part of that weight.", "The d shell of Sc is wide enough to take in part of the neighbours' states, so its weight in the filled states and at the Fermi level can be too high."], "structure": {"cell": {"a": 7.061, "c": 3.068}, "sites": [["Sc", "2a", 0, 0, 0], ["Ru", "4g", 0.1545, 0.6545, 0], ["Al", "4h", 0.3598, 0.8598, 0.5]], "relaxed_in": "r²SCAN", "starting_structure": "a calculated one from the Alexandria database"}, "values": {"filled_shells": {"Sc 3d": {"electrons_per_atom": 1.8, "centre_eV": -2.32, "lower_mark_eV": -4.9, "upper_mark_eV": -0.5}, "Ru 4d": {"electrons_per_atom": 7.7, "centre_eV": -2.19, "lower_mark_eV": -4.4, "upper_mark_eV": -0.7}, "Al 3p": {"electrons_per_atom": 2.1, "centre_eV": -3.45, "lower_mark_eV": -6.4, "upper_mark_eV": -1.0}}, "states_at_the_fermi_level_per_eV_per_atom": 0.34, "mean_states_per_eV_per_atom_in_ranges_from_the_fermi_level": {"−1.5 to 0 eV": 0.88, "−0.3 to 0 eV": 0.43, "0 to 0.3 eV": 0.33, "0 to 1.5 eV": 0.45}, "shares_at_the_fermi_level_percent": {"Ru 4d": 51, "Sc 3d": 23, "Al 3p": 16, "the rest": 10}, "states_at_the_fermi_level_per_eV_per_atom_of_its_element": {"Sc 3d": 0.39, "Ru 4d": 0.43, "Al 3p": 0.14}}, "ground_state": {"method": "r²SCAN", "program": "our DFT code", "energy_above_hull_meV_per_atom": 86, "magnetic_order": "none"}, "notes_on_the_results": {"notes": ["Within 1.5 eV of the Fermi level the density of states, per eV and atom and averaged over about 0.1 eV, is highest (1.38) at −0.95 eV. It stays above half of that from −2.68 to −0.48 eV, which reaches beyond those 1.5 eV. Within 1.5 eV of the Fermi level it is lowest (0.31) at +0.45 eV."]}, "run_times": {"this_property": ["Our DFT code, r²SCAN single point with density of states (10 atoms, 300 k-points, 2,100-point k-mesh for the density of states): 14 s on 16 vCPUs (Intel Xeon)."]}}